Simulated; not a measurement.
{"formula": "Sr4MgNb3O12", "space_group": "Im-3m", "property": "plasma frequency and Fermi velocity", "method": {"name": "r²SCAN", "program": "The DFT code and BoltzTraP2 26.3.1", "known_error": "In our tests on 28 metals, its plasma frequencies missed the measured ones by 13% in the median and were mostly too high, most of all in the magnets Fe and FeSn, at 1.7 and 2.6 times the measured."}, "notes": ["BoltzTraP2 interpolated the bands from 47 irreducible k-points. The sums over the Fermi surface are at 300 K, without spin–orbit coupling. The plasma frequency is Drude's, unscreened. All electrons are taken to have one mean free path λ, which isn't calculated. Correlations that make electrons heavier are left out."], "caution": "The crystal's structure or ground state is in some doubt; see the notes after the results.", "structure": {"cell": {"a": 8.034}, "sites": [["Sr", "8c", 0.25, 0.25, 0.25], ["Mg", "2a", 0, 0, 0], ["Nb", "6b", 0, 0.5, 0.5], ["O", "12d", 0.25, 0, 0.5], ["O", "12e", 0.2572, 0, 0]], "relaxed_in": "r²SCAN", "starting_structure": "a calculated one from the Alexandria database"}, "values": {"plasma_frequency_eV": 2.16, "rms_fermi_velocity_1e5_m_per_s": 2.9, "resistivity_times_mean_free_path_1e-16_ohm_m2": 31.4}, "ground_state": {"method": "r²SCAN", "program": "dft", "energy_above_hull_meV_per_atom": 37, "magnetic_order": "none"}, "notes_on_the_results": {"notes": ["On their own k-mesh, these sums have 0.28 states per eV and atom at the Fermi level.", "The remaining notes are on the crystal's structure and ground state.", "The ground state's Fermi level lies about 0.3 eV above a gap of about 3.1 eV, with 1 electron between them for every 20 atoms. A functional without exact exchange, or a high symmetry, can spread out a carrier that the real crystal traps."]}, "run_times": {"this_property": ["r²SCAN single point with band energies (20 atoms, 6×6×6 k-mesh, bands at 20 k-points): 13 s on 4 vCPUs (AMD EPYC).", "r²SCAN single point with band energies, 2 runs (20 atoms, 6×6×6 k-mesh): 11 s (bands at 47 k-points) and 29 s (bands at 320 k-points) on 16 vCPUs (AMD EPYC).", "BoltzTraP2, band interpolation and Boltzmann transport, 2 runs (20 atoms, 3 bands): 3 s (20 irreducible k-points) and 3 s (47 irreducible k-points) on 4 vCPUs (AMD EPYC).", "Together these used 12 vCPU-minutes."]}}